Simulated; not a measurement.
{"formula": "SrCu5As2", "space_group": "Immm", "property": "plasma frequency and Fermi velocity", "method": {"name": "r²SCAN", "program": "The DFT code and BoltzTraP2 26.3.1", "known_error": "In our tests on 28 metals, its plasma frequencies missed the measured ones by 13% in the median and were mostly too high, most of all in the magnets Fe and FeSn, at 1.7 and 2.6 times the measured."}, "notes": ["BoltzTraP2 interpolated the bands from 268 irreducible k-points. The sums over the Fermi surface are at 300 K, without spin–orbit coupling. The plasma frequency is Drude's, unscreened. All electrons are taken to have one mean free path λ, which isn't calculated. Correlations that make electrons heavier are left out."], "structure": {"cell": {"a": 4.069, "b": 6.794, "c": 9.359}, "sites": [["Sr", "2a", 0, 0, 0], ["Cu", "2d", 0.5, 0, 0.5], ["Cu", "8l", 0, 0.1761, 0.3613], ["As", "4j", 0.5, 0, 0.2485]], "relaxed_in": "r²SCAN", "starting_structure": "a calculated one from the Alexandria database"}, "values": {"plasma_frequency_eV": 4.39, "rms_fermi_velocity_1e5_m_per_s": 6.26, "resistivity_times_mean_free_path_1e-16_ohm_m2": 16.4, "lowest_plasma_frequency_eV": 3.83, "highest_plasma_frequency_eV": 4.76, "resistivity_times_mean_free_path_along_best_axis_1e-16_ohm_m2": 14.1, "resistivity_times_mean_free_path_along_worst_axis_1e-16_ohm_m2": 20.7}, "ground_state": {"method": "r²SCAN", "program": "dft", "energy_above_hull_meV_per_atom": 101, "magnetic_order": "none"}, "notes_on_the_results": {"notes": ["The plasma frequency is 4.76 eV along a, 4.53 along c and 3.83 along b, with a root mean square of 4.39. On their own k-mesh, these sums have 0.30 states per eV and atom at the Fermi level.", "The resistivity times λ is 14.1 × 10⁻¹⁶ Ω m² along a, 15.7 along c and 20.7 along b, with a harmonic mean of 16.4."]}, "run_times": {"this_property": ["r²SCAN single point with band energies (8 atoms, 360 k-points, bands at 106 k-points): 39 s on 4 vCPUs (Intel Xeon).", "r²SCAN single point with band energies, 2 runs (8 atoms, 360 k-points): 15 s (bands at 320 k-points) and 17 s (bands at 268 k-points) on 16 vCPUs (Intel Xeon).", "BoltzTraP2, band interpolation and Boltzmann transport, 2 runs (8 atoms, 4 bands): 12 s (106 irreducible k-points) and 13 s (268 irreducible k-points) on 4 vCPUs (Intel Xeon).", "Together these used 13 vCPU-minutes."]}}